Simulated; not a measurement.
{"formula": "AgInTeS", "space_group": "Cc", "property": "point defect", "of": {"defect": "In vacancy"}, "method": {"name": "HSE06 supercell at one k-point, with the atoms held where r²SCAN+rVV10 left them after a search in PBEsol, and corrected for its size", "program": "VASP 6.6.1, with our DFT code for the band gap and the permittivities, and pydefect 0.10.1 for the correction"}, "notes": ["Charges from +1 to −3 were calculated, in a supercell of 48 atoms whose images lie 11.4 Å apart. There, at one mean-value k-point, away from Γ, VASP relaxed 35 defect structures with PBEsol, and then, with r²SCAN+rVV10, the best at each charge that the defect held. A relaxation stops, often at its first step in the second functional, once it is predicted to gain under 4 meV more in the first or 8 meV in the second, and that gain is counted. One that runs out of steps may have up to 50 meV left. The size correction (after Kumagai and Oba) uses a static permittivity of 10.8 to 12.1 by axis.", "Only the nearest neighbours are listed, so longer bonds may be left out.", "The remaining notes are on the crystal's structure and ground state.", "r²SCAN+rVV10 puts Cu's and Ag's filled d levels too high, so such a compound's gap is typically 0.6 to 1.1 eV too narrow, and can close."], "caution": "Some of these results are doubtful; see the notes after them.", "values": {"host_band_gap_eV": 1.15, "stable_charges": [1, -1, -2], "further_charges_may_be_stable": true, "transition_levels": [{"charges": "+1/-1", "above_valence_band_eV": 0.49, "below_conduction_band_eV": 0.66}, {"charges": "-1/-2", "above_valence_band_eV": null, "below_conduction_band_eV": null}]}, "structure": {"cell": {"a": 8.691, "b": 8.729, "c": 7.32, "beta": 124.99}, "sites": [["Ag", "4a", 0, 0.1568, 0], ["In", "4a", 0.0345, 0.3861, 0.5001], ["Te", "4a", 0.1433, 0.1172, 0.7469], ["S", "4a", 0.1464, 0.3856, 0.2531]], "relaxed_in": "r²SCAN+rVV10", "starting_structure": "a calculated one from the Open Quantum Materials Database"}, "ground_state": {"method": "r²SCAN+rVV10", "program": "our DFT code", "energy_above_hull_meV_per_atom": 34, "magnetic_order": "none"}, "notes_on_the_results": {"notes": ["VASP then ran HSE06 on five of the defect's structures and on the perfect cell, with the atoms held. Those are the states that were stable in r²SCAN or might become so, and the hybrid hasn't tested any other charge. The valence-band top is the perfect cell's highest level, moved by r²SCAN's step from its k-point to the true top, and the gap of 1.2 eV is HSE06's by our DFT code. These values leave out spin–orbit coupling, which narrows the ground state's gap by 0.05 eV.", "A hybrid can put a charge's structures and spins in another order than r²SCAN+rVV10 does, and tends to favour bonds between anions. So any other one that r²SCAN+rVV10 had relaxed was to be repeated too, if by r²SCAN+rVV10's differences of energy it would come within 0.2 eV of being stable in HSE06, or within 0.8 eV where it has more such bonds than r²SCAN+rVV10's choice. That added two runs, at a charge of +1 and −1, but none of them changes the stable states.", "As the Fermi level rises through the gap, the defect's charge goes from +1 to −1, then −2. (+1/−1) lies 0.49 eV above the valence-band top and 0.66 eV below the conduction-band bottom. It takes more than one electron at once, but there the charge 0 lies 0.04 eV higher, so near that a negative U isn't shown.", "At a charge of −2, with one unpaired electron and 56% of the atoms' spin on two Te, its 2 nearest S (at first 2.50 Å away) move about 0.15 Å inwards, and its 2 nearest Te (at first 2.78 Å away) move about 0.4 Å inwards. At a charge of −1, one Te atom nearby moves 1.1 Å towards the site, and then has 1 In at 2.81 Å, 1 Ag at 2.82 Å and 1 Te at 2.93 Å. At a charge of +1, one Te atom nearby moves 2.0 Å towards the site, and then has 1 S at 2.50 Å and 1 Te at 2.86 Å.", "At a charge of +1 at least one starting structure didn't settle, or rearranged the whole cell, and is left out. At a charge of −1 or above, the vacancy's holes can bond the anions around it in many ways. So further starting structures brought those anions together, or moved one towards the empty site. The most promising new structures, if any, were also relaxed in r²SCAN+rVV10, and count where it finds them clearly lower. A still lower one isn't ruled out. That near the conduction-band bottom, and at so high a charge, (−1/−2) may not lie in the gap at all, given the error of the correction for the cell's size.", "The closed shell at a charge of −3 didn't come out stable, but may be, since in r²SCAN the size correction and the valence-band top's move to HSE06's come to over two thirds of its level's height.", "The study in r²SCAN has these doubts, which the hybrid hasn't tested. With the Fermi level at the conduction-band bottom, Ag on In's site and a distant vacancy of Ag together cost 1.0 eV less, so there this vacancy may turn into such a pair.", "Separate calculations, on this crystal or similar ones, suggest that, at a charge of −2 or −3, the vacancy may have a lower structure than this search found, in which an atom of another element has left its own site for the empty one. So the values that this is estimated to change most aren't given, and others may be off by some tenths of an eV. The other values and notes are for the structures that were found, which may persist behind a barrier that wasn't calculated."], "on_the_method": {"known_error": "This sort of defect wasn't checked systematically, but donors' levels deeper than 0.1 eV were 0.3 eV from measured ones on average, and anion vacancies' 0.5 eV."}}, "run_times": {"this_property": ["Our DFT code, r²SCAN single point, 2 runs (8 atoms): 7 s (45 k-points) and 15 s (180 k-points) on 4 vCPUs (AMD EPYC).", "Our DFT code, r²SCAN single point with band energies (8 atoms, 5×5×5 k-mesh, bands at 171 k-points): 21 s on 16 vCPUs (AMD EPYC).", "Our DFT code, r²SCAN single point with band energies (8 atoms, 5×5×5 k-mesh, bands at 5 k-points): 23 s on 4 vCPUs (AMD EPYC).", "Our DFT code, HSE06 single point with band energies (8 atoms, 75 k-points, bands at 1 k-point): 2.2 min on 16 vCPUs (AMD EPYC).", "Our DFT code, HSE06 single point (8 atoms, 75 k-points): 1.8 min on 16 vCPUs (AMD EPYC).", "Our DFT code, r²SCAN single point with band energies (8 atoms, 80 k-points, bands at 4 k-points): 12 s on 4 vCPUs (AMD EPYC).", "Our DFT code, r²SCAN DFPT Γ-point phonons, permittivity and Born charges with their ground state (8 atoms, 180 k-points, further k-points of its own for the field's response): 2.6 min on 16 vCPUs (AMD EPYC).", "pydefect, finite-size charge corrections, 47 runs: 2 to 3 s each on 4 vCPUs, summing to 1.7 min.", "Its runs, timed or not, include those on the perfect crystal, and the semilocal search for the defect's structures."]}}